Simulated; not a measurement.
{"formula": "KSO2Br", "space_group": "Pmmn", "property": "Bader charges", "method": {"name": "r²SCAN+rVV10, with Bader's analysis of the density", "program": "our DFT code", "known_error": "In our tests on over 100 crystals, our DFT code's and VASP's mean charges of an element differed by 0.01 e in the median, and by about 0.3 e at most, in perchlorates, where our DFT code's match a calculation with all the electrons."}, "notes": ["A Bader charge is not an oxidation state: in a salt it's usually smaller, and in an alloy it also counts how the atoms share the space.", "Our own script averages the atoms' charges, and gives any maximum of the density on a bond between two like atoms of a non-metal or metalloid to those atoms.", "The remaining notes are on the crystal's structure and ground state.", "The gap in r²SCAN+rVV10 is typically 20 to 30% too narrow, by our tests."], "caution": "The crystal's structure or ground state is in some doubt; see the notes after the results.", "structure": {"origin_choice": 2, "cell": {"a": 5.247, "b": 5.739, "c": 7.229}, "sites": [["K", "2a", 0.25, 0.25, 0.2086], ["S", "2a", 0.25, 0.25, 0.7385], ["Br", "2b", 0.25, 0.75, 0.412], ["O", "4e", 0.25, 0.0383, 0.8522]], "relaxed_in": "r²SCAN+rVV10", "starting_structure": "a calculated one, made by putting other elements into a structure from the Materials Project or the Crystallography Open Database and relaxing it with the learned potential PET-OMat"}, "values": {"mean_charges_e": {"K": 0.89, "S": 2.31, "Br": -0.55, "O": -1.32}, "mean_basin_volumes_Å3": {"K": 21.0, "S": 12.7, "Br": 36.0, "O": 19.1}}, "ground_state": {"method": "r²SCAN+rVV10", "program": "our DFT code", "energy_above_hull_meV_per_atom": 50, "magnetic_order": "none"}, "notes_on_the_results": {"notes": ["The remaining notes are on the crystal's structure and ground state.", "The crystal's relaxation moved far from the starting structure.", "The crystal's relaxation began in space group P2_1/m with 10 atoms in the primitive cell, and ended within 0.03 Å of the higher symmetry of space group Pmmn."]}, "run_times": {"this_property": ["Our DFT code, r²SCAN+rVV10 single point with Bader charges (10 atoms, 200 k-points): 8 s on 16 vCPUs (Intel Xeon)."]}}